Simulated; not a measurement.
{"formula": "InGaAlSb3", "space_group": "Imm2", "property": "point defect", "of": {"defect": "Sb vacancy", "site": ["Sb", "2b", 0, 0.5, 0.9095]}, "method": {"name": "r²SCAN+rVV10 supercell at one k-point, searched from several starting structures in PBEsol, corrected for its size, and set against HSE06's band edges", "program": "VASP 6.6.1, with our DFT code for the band edges and the permittivity, and pydefect 0.10.1 for the correction", "known_error": "Seven anion vacancies' levels were 0.6 eV from measured ones on average; formation energies were 0.5 eV off for Schottky and Frenkel pairs, nearly all in halides, and a like calculation of neutral oxygen vacancies was 0.8 eV off."}, "notes": ["Charges from +3 to −3 were calculated, in a supercell of 54 atoms whose images lie 13.3 Å apart. There, at one mean-value k-point, away from Γ, VASP relaxed 21 defect structures with PBEsol, and then, with r²SCAN+rVV10, the best at each charge that the defect held. A relaxation stops, often at its first step in the second functional, once it is predicted to gain under 4 meV more in the first or 8 meV in the second, and that gain is counted. One that runs out of steps may have up to 50 meV left. The size correction (after Kumagai and Oba) uses a static permittivity of 14.6 to 14.9 by axis. Of three sites it is on the one that is lowest at a charge of +3, by 0.33 and 0.83 eV in PBEsol. Its other charges were started only there, and on another site its levels may differ.", "The remaining notes are on the crystal's structure and ground state.", "Without spin–orbit coupling, a narrow gap in r²SCAN+rVV10 of a compound of Sb, Te, Hg or Tl can be too wide as well as too narrow.", "With spin–orbit coupling a gap in r²SCAN+rVV10 is usually too narrow, so it needn't be nearer the real one than the gap without."], "caution": "Some of these results are doubtful; see the notes after them.", "structure": {"cell": {"a": 4.417, "b": 4.424, "c": 18.834}, "sites": [["In", "2a", 0, 0, 0], ["Ga", "2a", 0, 0, 0.3305], ["Al", "2a", 0, 0, 0.6705], ["Sb", "2b", 0, 0.5, 0.2509], ["Sb", "2b", 0, 0.5, 0.5911], ["Sb", "2b", 0, 0.5, 0.9095]], "relaxed_in": "r²SCAN+rVV10", "starting_structure": "a calculated one from the Materials Project"}, "values": {"host_band_gap_eV": 0.95, "stable_charges": [1, -1, -2], "further_charges_may_be_stable": true, "transition_levels": [{"charges": "+1/-1", "above_valence_band_eV": 0.3, "below_conduction_band_eV": 0.65}, {"charges": "-1/-2", "above_valence_band_eV": 0.74, "below_conduction_band_eV": 0.21}], "formation_energy_with_fermi_level_at_valence_band_top_eV": {"+1": 1.8, "0": 2.14, "-1": 2.41, "-2": 3.15, "-3": 4.31}, "formation_energy_with_fermi_level_in_mid_gap_eV": 1.93, "growth_for_these_energies": {"favours_the_defect": "most", "chemical_potentials_from_elements_at_0_K_eV": {"Sb": -0.41}, "in_equilibrium_with": ["the phases into which the crystal would decompose, in its place", "elemental Ga", "solid GaSb from the Materials Project"]}, "opposite_growth": {"chemical_potentials_from_elements_at_0_K_eV": {"Sb": 0.0}, "in_equilibrium_with": ["the phases into which the crystal would decompose, in its place", "elemental Sb"], "adds_to_formation_energy_eV": 0.41}, "unpaired_electrons": {"+1": 0, "-1": 0, "-2": 1}, "capture_of_a_carrier": {"charge_before": 1, "captures": "electron", "zero_phonon_line_eV": 0.61, "relaxation_energy_eV": 0.37, "mean_phonon_energy_meV": 10, "huang_rhys_factor": 37.6, "classical_barrier_to_nonradiative_capture_eV": 0.04, "emission_peak_if_radiative_eV": null, "emission_width_at_300_K_eV": null}}, "ground_state": {"method": "r²SCAN+rVV10", "program": "our DFT code", "energy_above_hull_meV_per_atom": 13, "magnetic_order": "none"}, "notes_on_the_results": {"notes": ["Aligned by the mean electrostatic potential, HSE06's valence-band top lies 0.16 eV below r²SCAN+rVV10's, and its conduction-band bottom 0.17 eV above r²SCAN+rVV10's, whose gap is 0.62 eV with the supercell's settings. These values leave out spin–orbit coupling, which narrows the ground state's gap by 0.20 eV. Unless it is said below, a deep level stays put while those edges move, so its depth changes by that edge's shift.", "The level (+1/−1) takes more than one electron at once, but there the charge 0 lies 0.03 eV higher, so near that a negative U isn't shown. At a charge of −2 the hole has a wide orbital made of the band's own states, so that hole's energy is counted from the valence-band top, and moves with it from r²SCAN to HSE06.", "At a charge of +1, its 2 nearest Ga (at first 2.66 Å away) move about 0.55 Å outwards, and its 2 nearest In (at first 2.79 Å away) move about 0.55 Å inwards. At a charge of −1, one In atom nearby moves 1.1 Å towards the site, and then has 3 Sb at 2.95 to 3.13 Å, 1 In at 3.00 Å and 1 Ga at 3.01 Å. At a charge of −2, with one unpaired electron, one In atom nearby moves 2.8 Å, into the empty site, and then has 2 Ga at 2.61 to 2.67 Å and 1 In at 2.79 Å.", "At a charge of −3 it or the atoms near it can rearrange, but the best such structure that was found misses being stable by 0.22 eV where it comes nearest: its 2 nearest Ga (at first 2.66 Å away) move about 0.75 Å inwards, and its 2 nearest In (at first 2.79 Å away) move about 0.75 Å inwards.", "These energies put the crystal 13 meV per atom above its competing phases of other formulas, which is within the functional's error, so it is taken as level with them, which narrows the chemical potentials' range or fixes them.", "At a charge of +1 the defect can capture an electron from the conduction-band bottom, which frees 0.61 eV. The atoms then move, by 7.4 amu^½ Å in mass-weighted distance, and give 0.37 eV to phonons, so the emission peaks at 0.24 eV. By the forces that set off that motion, the phonons' mean energy is 10 meV, and so the Huang–Rhys factor is 38. That makes the band 0.14 eV wide at half its height in the cold, and 0.33 eV at 300 K. The two states' parabolas cross 0.04 eV up, which is the classical barrier to capture without light. Any error in HSE06's gap passes into these energies. This capture is at the level (+1/0), 0.33 eV above the valence-band top and 0.61 eV below the conduction-band bottom. That isn't among the levels above, since the state at a charge of 0 misses being stable by 0.03 eV where it comes nearest. In that state, with one unpaired electron and 40% of the atoms' spin on one Ga, its 2 nearest Ga (at first 2.66 Å away) move by up to 0.5 Å outwards and 0.1 Å inwards, and its 2 nearest In (at first 2.79 Å away) move about 0.6 Å inwards. Stiff modes rule the phonons' mean energy, so the Huang–Rhys factor is a lower bound. By these energies so much of what the capture frees goes to phonons that it would hardly give light, so its peak and width are only for information. In our tests in GaN, this method's emission peaks were 0.15 to 0.9 eV too low.", "That near the conduction-band bottom, and at so high a charge, (−1/−2) may not lie in the gap at all, given the error of the correction for the cell's size.", "At a charge of −2 it has in effect become In on Sb's site beside a vacancy of In. No barrier to that change was calculated, so a plain vacancy may persist, with other levels. Only the nearest neighbours are listed, so longer bonds may be left out."]}, "run_times": {"this_property": ["Our DFT code, r²SCAN single point, 2 runs (6 atoms): 11 s (48 k-points) and 31 s (200 k-points) on 4 vCPUs (AMD EPYC).", "Our DFT code, r²SCAN single point with band energies, 2 runs (6 atoms, 147 k-points): 13 s (bands at 4 k-points) and 29 s (bands at 110 k-points) on 4 vCPUs (AMD EPYC).", "Our DFT code, HSE06 single point with band energies (6 atoms, 72 k-points, bands at 2 k-points): 49 s on 16 vCPUs (AMD EPYC).", "Our DFT code, r²SCAN single point with band energies (6 atoms, 147 k-points, bands at 4 k-points): 10 s on 4 vCPUs (AMD EPYC).", "Our DFT code, r²SCAN DFPT Γ-point phonons, permittivity and Born charges with their ground state (6 atoms, 200 k-points, further k-points of its own for the field's response): 73 s on 16 vCPUs (AMD EPYC).", "pydefect, finite-size charge corrections, 24 runs: 2 to 3 s each on 4 vCPUs (AMD EPYC), summing to 55 s.", "Its runs, timed or not, include those on the perfect crystal, and any on an element, but not those behind its hull of competing phases."]}}